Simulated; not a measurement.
{"formula": "CoGeOS", "space_group": "P2_1/m", "property": "relaxed structure and formation energy", "method": {"name": "r²SCAN+rVV10", "program": "dft", "known_error": "On layered crystals in our tests, it missed measured formation enthalpies by 0.08 eV per atom and volumes by 1.9% on average. Its competing phases and elements may have used one too. Put on one zero, their energies agreed within 0.13 meV per atom in nine of ten, but about one magnetic run in fifty ended in another state."}, "notes": ["The hull is built from a list of measured and predicted phases of these elements, in the same method. Most of those were relaxed by a learned potential and then loosely by DFT, which in a few left the potential's cell as it was.", "In our tests the cohesive energies of 22 transition metals missed by 0.4 eV per atom on average, and a compound carries its elements' errors in proportion.", "Its gap is called direct or indirect in the zone of the magnetic cell, which is twice as large as the crystal's primitive cell and folds its bands.", "Without a U, the gap in r²SCAN+rVV10 of a compound with moments on an open d shell can be several times too narrow.", "r²SCAN+rVV10 can choose the wrong magnetic order, or give one to a crystal that really has none."], "caution": "Some of these results are doubtful; see the notes after them.", "values": {"formation_energy_eV_per_atom": -0.617, "energy_above_hull_meV_per_atom": 370, "cohesive_energy_eV_per_atom": 4.36, "band_gap_eV": 0.5, "gap_is_direct": false, "least_direct_gap_eV": 0.6, "density_g_per_cm3": 4.37, "volume_Å3_per_atom": 17.08, "magnetic_order": "antiferromagnetic", "kind_of_order_is_decided_in_this_method": true, "net_moment_μB_per_formula_unit": 0.0, "dimensions_of_bonding": 2, "is_polar": false, "nearest_neighbours_Å": {"Ge–O": 2.02, "Co–S": 2.24}, "neighbours": {"Co": "5 S (1 at 2.24, 2 at 2.43 and 2 at 2.52 Å) and 2 Co at 2.75 Å", "Ge": "4 O at 2.02 Å [GeO₄, all to one side, with angles of 73, 112 and 118°]", "O": "4 Ge at 2.02 Å", "S": "5 Co (1 at 2.24, 2 at 2.43 and 2 at 2.52 Å)"}, "shortest_distances_of_other_pairs_Å": {"Ge–Ge": 3.24}, "lowest_mixture_of_other_formulas": [{"formula": "GeO2", "space_group": "P4_2/mnm", "share_of_atoms": 0.375, "formation_energy_eV_per_atom": -1.903, "structure_is_from": "the Materials Project"}, {"formula": "Co3S4", "space_group": "Fd-3m", "share_of_atoms": 0.337, "formation_energy_eV_per_atom": -0.559, "structure_is_from": "the Materials Project"}, {"formula": "Co2Ge3S3", "space_group": "R-3", "share_of_atoms": 0.154, "formation_energy_eV_per_atom": -0.444, "structure_is_from": "the Materials Project"}, {"formula": "CoGe", "space_group": "Pnma", "share_of_atoms": 0.135, "formation_energy_eV_per_atom": -0.129, "structure_is_by_analogy": true}], "energy_above_that_mixture_meV_per_atom": 370}, "structure": {"cell": {"a": 3.462, "b": 3.342, "c": 11.817, "beta": 92.03}, "sites": [["Co", "2e", 0.2149, 0.25, 0.0698], ["Ge", "2e", 0.7612, 0.25, 0.5921], ["O", "2e", 0.2504, 0.25, 0.5035], ["S", "2e", 0.2606, 0.25, 0.8815]], "relaxed_in": "r²SCAN+rVV10", "before_relaxation": {"source": "a calculated one from the Open Quantum Materials Database", "space_group": "P4/nmm", "origin_choice": 2, "cell": {"a": 3.442, "c": 12.126}, "sites": [["Co", "2c", 0.25, 0.25, 0.43], ["Ge", "2c", 0.25, 0.25, 0.9091], ["O", "2a", 0.75, 0.25, 0], ["S", "2c", 0.25, 0.25, 0.6201]]}}, "notes_on_the_results": {"notes": ["DFT reaches this structure both by itself and after a learned potential has taken the relaxation's first steps. No distortion of lower symmetry was looked for, except any that an order of spins or orbitals brings, so the crystal may be unstable against one.", "In a separate calculation of its elastic constants at 0 K, a strain lowered the structure's energy, so it came out mechanically unstable. These values are for it undistorted.", "The crystal's relaxation began in space group P4/nmm with 8 atoms in the primitive cell, and didn't keep that symmetry.", "The strongest bonds, judged by their lengths, form layers, and the shortest contact between those is Ge–S at 3.78 Å.", "The formation energy is relative to ferromagnetic fcc Co (lower in r²SCAN+rVV10 than its usual form), diamond Ge, O₂ molecules and orthorhombic S₈.", "No other structure of this formula was found to lie lower."]}, "run_times": {"relaxation_and_ground_state": ["The learned potential PET-OMat, first guess at the structure, which DFT may not use (8 atoms): 12 s on 4 vCPUs (AMD EPYC).", "r²SCAN+rVV10 single point, 16 runs: from 8 s (8 atoms, 256 k-points, light settings) to 23 s (8 atoms, 256 k-points, spin-polarised, light settings) on 4 vCPUs (AMD EPYC), summing to 3.8 min.", "r²SCAN+rVV10 single point, 25 runs (spin-polarised): from 5 s (16 atoms, 128 k-points, light settings) to 33 s (32 atoms, 108 k-points, light settings) on 16 vCPUs, summing to 5.8 min.", "r²SCAN+rVV10 relaxation, 17 runs (spin-polarised): from 11 s (8 atoms, 128 k-points, 6 steps) to 45 s (16 atoms, 144 k-points, 8 steps) on 16 vCPUs (AMD EPYC), summing to 6.5 min.", "r²SCAN+rVV10 single point, 6 runs (8 atoms, spin-polarised, light settings): from 23 s (196 k-points) to 40 s (200 k-points) on 4 vCPUs (AMD EPYC), summing to 3.0 min.", "r²SCAN+rVV10 single point (16 atoms, 100 k-points, spin-polarised, light settings): 13 s on 16 vCPUs (AMD EPYC).", "r²SCAN+rVV10 single point with band energies, 3 runs (16 atoms, 144 k-points, spin-polarised): from 21 s (bands at 40 k-points) to 36 s (bands at 163 k-points) on 16 vCPUs (AMD EPYC), summing to 84 s.", "Together these used 4.2 vCPU-hours."]}}